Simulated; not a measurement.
{"formula": "Ag2Ti4O9", "space_group": "C2/m", "property": "doping limits", "method": {"name": "r²SCAN supercells of the charged native defects, at one k-point, corrected for their size, and set against HSE06's band edges", "program": "VASP 6.6.1, with our DFT code for the band edges and the permittivity, and pydefect 0.10.1 for the correction", "known_error": "Where two crystals' limits differed by 0.75 eV or more, the one with the lower value had reached the higher measured carrier density in 26 of 26 p-type pairs, mostly against three oxides, and 36 of 47 n-type ones, and in wide gaps the limits can be too hopeful by 0.7 eV or more."}, "notes": ["The limits are from vacancies of Ag, Ti and O; interstitial Ag, Ti and O; the antisites O on Ag, O on Ti, Ag on O, Ti on O, Ti on Ag and Ag on Ti. Of the sites of Ti and O, only three each were calculated. Net charges are in brackets, with any spin. With its electrons paired, each is taken at its usual charges, or, if it has none, at growing charges of both signs, up to one that is too great for it, and beyond 4 only as far as its ions' full charges lead. Unpaired electrons are tried where one of those states has a level for them. A listed state needn't be the defect's stable one anywhere in the gap, and at a high charge may include carriers that the host traps beside it. The supercell has 90 atoms, and its images lie 10.4 Å apart. There, at one mean-value k-point, away from Γ, VASP relaxed 133 defect structures with PBEsol, and then, with r²SCAN, each defect's best at each charge that it held. A relaxation stops, often at its first step in the second functional, once it is predicted to gain under 4 meV more in the first or 8 meV in the second, and that gain is counted. One that runs out of steps may have up to 50 meV left. The size correction (after Kumagai and Oba) uses a static permittivity of 14 to 24 by axis.", "A limit is the Fermi level at which the first of these native defects costs nothing, and says nothing of whether a dopant dissolves or is shallow.", "The remaining notes are on the crystal's structure and ground state.", "r²SCAN puts Cu's and Ag's filled d levels too high, so such a compound's gap is typically 0.8 to 1.5 eV too narrow, and can close."], "caution": "Some of these results are doubtful; see the notes after them.", "values": {"host_band_gap_eV": 3.17, "p_type_limit_above_valence_band_eV": 0.97, "n_type_limit_below_conduction_band_eV": 1.93, "growth_for_these_limits": "the one that needs the least gas"}, "structure": {"cell": {"a": 17.57, "b": 3.721, "c": 12.132, "beta": 110.14}, "sites": [["Ag", "4i", 0.0187, 0, 0.3801], ["Ag", "4i", 0.0597, 0, 0.1585], ["Ti", "4i", 0.2564, 0, 0.8363], ["Ti", "4i", 0.3017, 0, 0.6086], ["Ti", "4i", 0.3454, 0, 0.3821], ["Ti", "4i", 0.3853, 0, 0.1445], ["O", "4i", 0.1439, 0, 0.8436], ["O", "4i", 0.1873, 0, 0.6332], ["O", "4i", 0.229, 0, 0.4209], ["O", "4i", 0.2709, 0, 0.2057], ["O", "4i", 0.3188, 0, 0.9817], ["O", "4i", 0.3437, 0, 0.7665], ["O", "4i", 0.3881, 0, 0.5509], ["O", "4i", 0.4306, 0, 0.3354], ["O", "4i", 0.4813, 0, 0.1366]], "relaxed_in": "r²SCAN", "starting_structure": "a calculated one from the Materials Cloud three-dimensional crystals database, as copied in the data set Massive Atomic Diversity"}, "ground_state": {"method": "r²SCAN", "program": "our DFT code", "energy_above_hull_meV_per_atom": 20, "magnetic_order": "none"}, "notes_on_the_results": {"notes": ["Aligned by the mean electrostatic potential, HSE06's valence-band top lies 0.68 eV below r²SCAN's, and its conduction-band bottom 0.56 eV above r²SCAN's, whose gap is 1.93 eV with the supercell's settings. HSE06 can make a gap this wide too narrow, and both limits too hopeful. In our tests the limits were up to 0.7 eV too hopeful in main-group oxides and nitrides, and the gaps fell shortest in salts, while those of titanates and a tantalate were about right. The chemical potentials are bounded by the crystal's competing phases, calculated in our DFT code with r²SCAN at 0 K, and by O₂ at 1000 K and 1 bar, with free energies from CODATA and the NIST-JANAF tables. Any lower form of its own formula is ignored. These energies put the crystal 20 meV per atom above its competing phases of other formulas, which is within the functional's error, so it is taken as level with them, which narrows the chemical potentials' range or fixes them.", "p-type limit: 0.97 eV, counted from the valence-band top into the gap. With the Fermi level there, interstitial Ag (+) costs nothing. This is with chemical potentials, counted from the elements at 0 K, of −0.07 eV for Ag, −9.37 eV for Ti and −0.30 eV for O, in equilibrium with solid Ag₂O from the Materials Project, solid TiO₂ from the Materials Project and solid Ag₃O from the Materials Project. By these energies the crystal can't form from O₂ at 1000 K and 1 bar (−1.10 eV for O), so the growth that needs the least of that gas is taken, whether or not it is the best. For p-type doping it is usually the worst.", "In that growth, with the Fermi level at the valence-band top, the formation energies, in the order in which the donors would pin it, are −0.97 eV for interstitial Ag (+), −0.43 eV for Ag on O (3+), 0.16 eV for the O vacancy (2+), 0.95 eV for interstitial Ti (4+), 0.84 eV for Ti on Ag (3+), 0.79 eV for Ag on O (2+, spin 1/2), 2.82 eV for Ti on O (6+), 3.08 eV for Ti on O (5+, spin 1/2), 2.43 eV for interstitial Ti (3+, spin 1/2), 4.07 eV for Ti on O (4+), 1.17 eV for O on Ag (+), 2.51 eV for Ti on Ag (2+, spin 1/2), 5.04 eV for Ti on O (3+, spin 1/2), 2.03 eV for the O vacancy (+, spin 1/2), 2.13 eV for Ag on O (+), 6.68 eV for Ti on O (2+) and 8.48 eV for Ti on O (+, spin 1/2). Interstitial Ag (+) has 2 O at 2.04 Å.", "n-type limit: 1.93 eV, counted from the conduction-band bottom into the gap. With the Fermi level there, Ag on Ti (3−) costs nothing. This is in the same growth.", "In that growth, with the Fermi level at the conduction-band bottom, the formation energies, in the order in which the acceptors would pin it, are −5.78 eV for Ag on Ti (3−), −1.74 eV for the Ag vacancy (−), −6.90 eV for the Ti vacancy (4−), −5.04 eV for the Ti vacancy (3−, spin 1/2), −4.51 eV for O on Ti (3−, spin 1/2), −2.92 eV for interstitial O (2−), −4.21 eV for O on Ag (3−), −6.75 eV for O on Ti (5−, spin 1/2), −8.05 eV for O on Ti (6−), −5.08 eV for O on Ti (4−), −2.30 eV for O on Ti (2−), −0.52 eV for O on Ag (−), 3.31 eV for Ag on O (3−), 3.23 eV for Ag on O (2−, spin 1/2), 13.41 eV for Ti on O (5−, spin 1/2), 12.27 eV for Ti on O (4−, spin 1), 12.93 eV for Ti on O (3−, spin 1/2), 9.73 eV for Ti on O (2−), 5.42 eV for Ag on O (−) and 9.97 eV for Ti on O (−, spin 1/2). Where a defect costs more at a greater charge, by these energies it never takes that charge with the Fermi level in the gap. Ag on Ti (3−) has 2 O at 2.06 Å, where Ti had 6 O at 1.80 to 2.19 Å, and lies 1.1 Å off the site.", "O on Ag (3+), O on Ag (2+), O on Ti (2+), O on Ti (+), interstitial O (−) and Ag on Ti (2−) are left out, since each doesn't hold that charge here, and takes electrons from the valence band or from distant atoms. Whether a defect holds a charge was tested only in PBEsol or r²SCAN, so a state that is left out might be held with the Fermi level between r²SCAN's band edge and HSE06's. A hole or an electron in a wide orbital that is made of a band's own states is taken to move with that band's edge from r²SCAN to HSE06. The formation energies above include that change, which is 1.12 eV for Ag on O (−), 0.56 eV for Ti on O (3−, spin 1/2) and 1.12 eV for Ti on O (5−, spin 1/2)."]}, "run_times": {"this_property": ["Our DFT code, r²SCAN single point (30 atoms, 36 k-points): 19 s on 4 vCPUs (Intel Xeon).", "Our DFT code, HSE06 single point with band energies (30 atoms, 36 k-points, bands at 2 k-points): 6.9 min on 16 vCPUs (Intel Xeon).", "Our DFT code, r²SCAN single point with band energies (30 atoms, 60 k-points, bands at 4 k-points): 11 s on 16 vCPUs (Intel Xeon).", "Our DFT code, r²SCAN DFPT Γ-point phonons, permittivity and Born charges with their ground state (30 atoms, 60 k-points, 80-point k-mesh for the field's response in a reduced basis): 2.3 h on 16 vCPUs (AMD EPYC).", "pydefect, finite-size charge corrections, 173 runs: 2 to 4 s each on 4 vCPUs, summing to 6.3 min.", "Its runs, timed or not, include those on the perfect crystal, and any on an element, but not those behind its hull of competing phases."]}}